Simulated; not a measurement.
{"property": "XPS core-level shifts at a defect", "host": "monoclinic HfO₂", "formula": "HfO2", "space_group": "P2_1/c", "defect": "Si on a site of Hf", "symbol": "Si_Hf(0)", "charge": 0, "series": ["Core-level shifts of the host's atoms around a guest on a site of Hf in monoclinic HfO₂"], "method": "Every value is calculated by DFT, and not measured, in the plane-wave PAW program VASP 6.6.1. The cell has 144 sites, on a lattice from r²SCAN in our DFT code, with one mean-value k-point, a cutoff of 410 eV and the PAW files Hf_sv_GW, O and Si_GW. The start is the lowest state of this charge in an earlier search of many sites, shapes and spins, in r²SCAN and HSE06. Its relaxation is in the meta-GGA r²SCAN, as a closed shell. That state's bonds, charges and core levels are used to choose at most three atoms, within 5.5 Å of the defect. On that structure, r²SCAN, the screened hybrid HSE06 and the GGA PBEsol give each one's binding energy as the difference of two total energies (ΔSCF), without and with a whole core hole. Its electron leaves the cell, the valence electrons relax, and the atoms and the other core electrons are held. The hole has no spin, and there is no spin–orbit coupling. Such an energy holds a constant of the PAW file, so only its shift is given, from a reference in the same supercell. Our own code aligns each cell with the perfect one by its far atoms' core levels, and takes out the potential of a charged defect's images, as Kumagai and Oba's point charges (Phys. Rev. B 89, 195205) in the crystal's calculated static permittivity. Bader charges are from critic2, with the smooth valence density summed in the whole density's basins, so they can differ from all-electron ones. The warm-ups start from neutral atoms' density, which in a charged cell draws a harmless warning from VASP's mixer (BRMIX).", "definitions": "A positive shift is to a higher binding energy. It's that between two peaks of one sample, with one Fermi level, in the limit of few defects. A defect that moves the Fermi level also moves all the peaks together, which isn't counted. A charged defect's own potential is counted, with no screening by free carriers or by a nearby defect of the other sign. The initial-state part is from the Kohn–Sham core level in the ground state, and the screening part is the rest, which is negative where the electrons screen the hole better than at the reference. The final state is the one that an SCF with a closed shell reached, and there are no satellites, widths or intensities. Few atoms lie beside a dilute defect, so a shift doesn't show that its peak could be seen. A small v is a vacancy.", "lab_check": "This method missed its lab check, whose mark was a mean miss of 25%. On 36 shifts of a host's atom with one or two known bonds changed, r²SCAN's mean miss was 0.63 eV, or 56% of the measured shifts' mean size (59% in HSE06 and 52% in PBEsol). Of the 34 that were measured at 0.3 eV or more, it gave 33 the right sign and 1 almost no shift, but it gave the smaller shift of Si–H in silicon the wrong sign. All are lines of O, C, Si, Ge or As, so no metal's line was checked, and none was measured at a lone defect in a bulk crystal. They are of the same bond at a surface, at an interface or in a film, where its strain, screening and charge differ. Our shift was too large in 13 of the 14 where our defect was charged (mostly O–H), and too small in 15 of the 22 where it was neutral. On 6 shifts between two forms of a guest, mostly in heavily doped or implanted samples, r²SCAN's mean miss was 2.55 eV (89%), with every sign right. Most of that miss is from two shifts in SiO₂ between forms of opposite charge, which it made about 2.5 times too large.", "known_error": "In our tests in r²SCAN, a cell about twice as large moved 35 shifts at 16 charged defects by a mean 0.02 eV (1.5% of their mean size) and at most 0.08, and 12 shifts at 6 neutral ones by a mean 0.04 eV (6%) and at most 0.15, at a deep defect in silicon. A cutoff of 600 eV with harder PAW files for the light elements moved 20 shifts by a mean 0.01 eV (0.7%). Like atoms' core levels in the perfect cells differ by up to 0.04 eV, and mostly by under 0.01, so a shift of under 0.1 eV means little. Searching 61 defects again, with three times the random moves, found a lower state at 7 of their 183 stable charges (4%).", "notes": ["Si's own line isn't given, as this defect is the reference for Si's other forms in this crystal."], "lines": [{"line": "O 1s", "atom": "O4", "which": "the O whose bonds the defect changes most, or one of several such, which is on or near a site of its own, 1.7 Å from the nearest part of the defect", "neighbours_in_r²SCAN": "1 Si at 1.71 Å and 3 Hf at 2.35 to 2.77 Å", "Bader_charge_in_r²SCAN_e": -1.51, "against": "the line of O on the same kind of site in the perfect crystal", "shift_eV": {"r²SCAN": 0.36, "HSE06": 0.31, "PBEsol": 0.29}, "shift_from_the_mean_line_of_all_its_sites_eV": {"r²SCAN": 0.6, "HSE06": 0.57, "PBEsol": 0.53}, "agreement_between_methods": "The three methods agree on the sign. They span 0.07 eV, or 22% of their mean size.", "parts_in_r²SCAN_eV": {"initial_state": 0.24, "screening": 0.12}, "alignment_and_images_included_in_r²SCAN_eV": -0.06, "reference_sites_in_r²SCAN": [{"is_this_atom's": true, "share": 0.5, "neighbours": "4 Hf at 2.14 to 2.25 Å", "Bader_charge_e": -1.35, "shift_from_the_mean_eV": 0.24}, {"share": 0.5, "neighbours": "3 Hf at 2.04 to 2.14 Å", "Bader_charge_e": -1.29, "shift_from_the_mean_eV": -0.24}]}, {"line": "O 1s", "atom": "O7", "which": "of the O at and around the defect, the one with the largest initial-state shift, which is on or near a site of its own, 2.8 Å from the nearest part of the defect", "neighbours_in_r²SCAN": "3 Hf at 2.06 to 2.16 Å", "Bader_charge_in_r²SCAN_e": -1.31, "against": "the line of O on the same kind of site in the perfect crystal", "shift_eV": {"r²SCAN": -0.79, "HSE06": -0.84, "PBEsol": -0.76}, "shift_from_the_mean_line_of_all_its_sites_eV": {"r²SCAN": -0.55, "HSE06": -0.58, "PBEsol": -0.52}, "agreement_between_methods": "The three methods agree on the sign. They span 0.08 eV, or 10% of their mean size.", "parts_in_r²SCAN_eV": {"initial_state": -0.7, "screening": -0.09}, "alignment_and_images_included_in_r²SCAN_eV": -0.06, "reference_sites_in_r²SCAN": [{"is_this_atom's": true, "share": 0.5, "neighbours": "4 Hf at 2.14 to 2.25 Å", "Bader_charge_e": -1.35, "shift_from_the_mean_eV": 0.24}, {"share": 0.5, "neighbours": "3 Hf at 2.04 to 2.14 Å", "Bader_charge_e": -1.29, "shift_from_the_mean_eV": -0.24}]}, {"line": "O 1s", "atom": "O2", "which": "of the O at and around the defect, the one with the largest positive initial-state shift, which is on or near a site of its own, 1.6 Å from the nearest part of the defect", "neighbours_in_r²SCAN": "1 Si at 1.64 Å and 2 Hf at 2.07 to 2.17 Å", "Bader_charge_in_r²SCAN_e": -1.47, "against": "the line of O on the same kind of site in the perfect crystal", "shift_eV": {"r²SCAN": 1.07, "HSE06": 1.07, "PBEsol": 1.0}, "shift_from_the_mean_line_of_all_its_sites_eV": {"r²SCAN": 0.83, "HSE06": 0.81, "PBEsol": 0.77}, "agreement_between_methods": "The three methods agree on the sign. They span 0.07 eV, or 7% of their mean size.", "parts_in_r²SCAN_eV": {"initial_state": 0.59, "screening": 0.48}, "alignment_and_images_included_in_r²SCAN_eV": -0.06, "reference_sites_in_r²SCAN": [{"share": 0.5, "neighbours": "4 Hf at 2.14 to 2.25 Å", "Bader_charge_e": -1.35, "shift_from_the_mean_eV": 0.24}, {"is_this_atom's": true, "share": 0.5, "neighbours": "3 Hf at 2.04 to 2.14 Å", "Bader_charge_e": -1.29, "shift_from_the_mean_eV": -0.24}]}], "structure_in_r²SCAN": {"shape": "One Si lies 0.52 Å from a 7-fold site of Hf, with 4 O at 1.64 to 1.73 Å.", "largest_force_eV_per_Å": 0.04, "triplet_above_the_closed_shell_at_this_structure_and_k_point_eV": 4.7, "nearest_and_most_shifted_atoms": {"columns": "atom, x, y and z (Å from the defect's middle), Bader charge (e), and initial-state shift (eV; Hf 4f and O 1s) from its own site in the perfect crystal, or for one of the defect's own atoms from its reference", "rows": ["Si1 0.000 0.000 0.000 +3.15 –", "O2 1.275 -1.001 0.273 -1.47 +0.59", "O3 0.593 1.371 -0.734 -1.50 +0.55", "O4 -1.012 -0.935 -1.007 -1.51 +0.24", "O5 0.104 0.593 1.620 -1.46 +0.59", "O6 -1.717 -1.579 1.375 -1.30 -0.52", "O7 -2.264 1.291 1.106 -1.31 -0.70", "O8 -1.817 1.370 -1.795 -1.29 -0.70", "Hf9 1.964 -0.376 2.235 +2.65 +0.30", "O10 3.001 1.181 1.005 -1.36 +0.10", "O11 1.664 -1.862 -2.288 -1.29 +0.03", "Hf12 -0.135 2.230 -2.608 +2.65 -0.12", "Hf13 -0.998 2.193 2.578 +2.66 +0.16", "O14 0.756 -1.826 2.946 -1.29 +0.04", "Hf15 2.440 -2.564 -0.418 +2.66 +0.10", "Hf16 2.360 2.651 -0.392 +2.66 +0.30", "Hf17 -2.716 2.640 -0.383 +2.65 -0.36"]}, "primitive_cell_Å": ["5.1136 0.0000 -0.0068", "0.0000 5.1816 0.0000", "-0.8647 0.0000 5.2237"], "supercell_matrix": [[-1, 2, -1], [1, 2, 1], [2, -1, -1]], "nearest_image_Å": 12.4}, "run_times": ["r²SCAN relaxation in VASP, with core levels and a triplet's single point (144 atoms): 533 s on 16 vCPUs (Intel Xeon).", "r²SCAN relaxation of the perfect cell in VASP, with core levels and Bader charges (144 atoms): 341 s on 16 vCPUs (AMD EPYC).", "r²SCAN single point in VASP, and its Bader charges in critic2, 2 runs (144 atoms): 196 to 274 s each on 16 vCPUs (AMD EPYC, Intel Xeon).", "r²SCAN single points without a core hole and with each, in VASP, from a semilocal warm-up, 2 runs (144 atoms): 891 to 1,163 s each on 16 vCPUs (AMD EPYC).", "HSE06 single point without a core hole, in VASP, from a semilocal warm-up, 2 runs (144 atoms): 1,096 to 2,164 s each on 16 vCPUs (AMD EPYC, Intel Xeon).", "HSE06 single point with a core hole, in VASP, from a semilocal warm-up, 5 runs (144 atoms): 1,254 to 1,917 s each on 16 vCPUs (AMD EPYC, Intel Xeon).", "PBEsol single points without a core hole and with each, in VASP, from a semilocal warm-up, 2 runs (144 atoms): 464 to 549 s each on 16 vCPUs (AMD EPYC, Intel Xeon).", "PBEsol single point without a core hole, in VASP, from a semilocal warm-up (144 atoms): 222 s on 16 vCPUs (AMD EPYC)."]}